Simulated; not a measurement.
{"property": "core-level binding energies and their shifts (XPS)", "surface": "amorphous Al₂O₃ with 7.2 OH per nm²", "species": "Al(NMe2)3 (tris(dimethylamido)aluminium), adsorbed whole. Its Al is bonded to 1 O of the surface; 1 of its N is bonded to 1 Al of the surface. It accepts 1 hydrogen bond. Within the slab 1 Al–O and 1 O–H bonds opened and 1 O–H bond formed.", "structure_from": "r²SCAN+rVV10 in our DFT code relaxed it, after a search with a learned potential. It's the lowest structure found in which the adsorbate stays whole, but the search also met a lower product of a reaction. In that functional it lies at -2.43 eV from the clean slab and the free adsorbate.", "series": ["Core levels after adsorption of compounds of Al on amorphous Al₂O₃ with 7.2 OH per nm², changing the ligands", "Core levels after adsorption of Al(NMe2)3 on hydroxylated amorphous oxides, changing the oxide"], "slab": "The slab was cut from a glass that the learned potential PET-MAD-S 1.6 quenched from the melt, and that r²SCAN+rVV10 relaxed to zero stress. Its lower part is held, and carries three split water molecules. That potential placed the water, and annealed the slab, and r²SCAN+rVV10 then chose among several forms. Here its cell has 37 Al, 61 O, 32 H, 6 C and 3 N in all, on 1.11 nm², which makes 0.90 of the added species per nm². This is one patch of 1.1 nm² of one glass, whose sites differ from each other and from other patches'. The clean face is metastable, as a rearranged form of a slab of 111 atoms lies about 1.0 eV lower in r²SCAN+rVV10.", "definition": "A binding energy is the energy that takes one electron out of that atom's core shell, with the other electrons relaxed and the nuclei held, as in the main line of an X-ray photoelectron spectrum (XPS). It counts from the clean face's vacuum level, with the substrate's own lines held where they are on the clean face, as spectra are aligned in practice. A measured spectrum counts from the sample's Fermi level, and so lies several eV lower, so it's the distances between the lines here, the substrate's included, that compare with one. A shift is this line less the other, so that a positive one is a higher binding energy. Its initial-state part is the change in the depth of the shell's Kohn–Sham level without a hole, and its final-state part is the rest, which is negative where the hole is better screened. Satellites, multiplets and vibrations are left out.", "method": "Plane-wave PAW DFT in VASP 6.6.1, in r²SCAN, HSE06 and PBEsol, all on that one structure, with a cutoff of 450 eV, real-space projectors, Gaussian smearing of 0.05 eV, the Γ point, and the Coulomb kernel cut off across the vacuum. The PAW files are Al_GW, O, H, C and N_GW. Each energy is the difference of two self-consistent total energies, with and without the hole (ΔSCF). The hole is spherical and has no spin, and the rest of the core is frozen. The runs have no spin. The electron leaves the slab. Our own classical correction turns the thin slab, with a hole in every cell, into a thick solid with one hole. It treats the hole as a charge in a layered dielectric (after Komsa and Pasquarello, Phys. Rev. Lett. 110, 095505, 2013), whose permittivity is the slab's own answer to a field in r²SCAN. With a hole the bands' fillings are held, with few or no empty bands, so VASP's warnings of too few bands and of their order are expected. The energy is minimised until a step gains under 3 meV, or for at most 16 steps (twice, if those still gain over 30), in PBEsol from the ground state's orbitals, and then in each other functional from the last one's. That aims at the state which grows out of the ground state, though where the hole pulls an empty level down, electrons can drift into it. Charges are Bader's, from critic2, and count the hole's own. They're only a rough guide to a shift, since a hole makes its atom's basin swell, and the border between two atoms of one element moves easily. So a species' gain of Bader electrons overstates what the hole draws from the slab, most of all where its atom is bonded to the surface. A bond here is a distance within about 0.4 Å of the sum of two covalent radii.", "scale": "The calculation gives only differences, so each functional is made to match one measured line of each element, which no shift depends on: Al 2p3/2 at 72.7 eV from the Fermi level in aluminium (as given by Preobrajenski et al., 2021), with HSE06 made to match r²SCAN on AlCl3 gas instead; N 1s at 405.52 eV in NH3 gas (as given by Jana and Herbert, 2023); C 1s at 290.84 eV in CH4 gas (as given by Wang and Chong, 2025); O 1s at 539.9 eV in H2O gas (as given by Ozaki et al., 2016). ", "known_errors": "Our lab check was on OH, water and small molecules on oxides, half of them on TiO₂. r²SCAN missed 14 measured shifts between two lines of one element in one sample by 0.30 eV on average, or 11% of their mean size (HSE06 by 0.31 eV and PBEsol by 0.29 eV), and by 1.1 at most, and had the right sign in 14 of the 14 of 0.2 eV or more. It missed 4 distances between lines of unlike elements by 0.34 eV on average, or 0.16% (HSE06 by 0.26 eV and PBEsol by 0.53 eV), and by 0.5 at most. That met our own marks. It had no case like this one, with such a species on this sort of substrate, so these values' errors may be larger. The scale of Al is set in a metallic crystal, and carries over to other materials less well. On such scales r²SCAN's binding energies of gases were off from measurements by -0.1 to +0.1 eV for Sn, -1.2 to -0.3 eV for Ti, -1.1 to -0.3 eV for Cr, +0.3 to +0.4 eV for Fe and +0.2 to +0.9 eV for Co (at most 0.3%), and no other element was tested. A distance between such a line and another element's has that error too, and shifts between like compounds should be surer. On the molecules by which we chose the PAW files, r²SCAN's shifts differed on average from those of all-electron PySCF, whose whole core relaxes, by 0.15 eV for Al (6%; 6 molecules; 0.09 eV in the final-state part alone), 0.04 eV for N (1%; 8 molecules; 0.02 eV in the final-state part alone), 0.05 eV for C (1%; 10 molecules; 0.03 eV in the final-state part alone) and 0.03 eV for O (2%; 8 molecules; 0.05 eV in the final-state part alone). In tests on a few insulators and semiconductors, a line moved by 0.03 eV on average and 0.16 at most with the holes twice as far apart, at the same coverage (21 holes, in PBEsol); by 0.03 eV on average and 0.10 at most with a thicker slab (9 holes, in PBEsol); by 0.01 eV on average and 0.08 at most with a finer k-mesh (15 holes, in PBEsol); by 0.03 eV on average and 0.13 at most with a cutoff of 600 eV and exact projectors (9 holes, in r²SCAN). Between our thin slabs of one compound, the distance of the substrate's own lines from each other varies by up to about 0.4 eV (0.7 in SrTiO₃). No shift of a surface species from a free molecule was checked against measurements, and such a one also has the error of the face's vacuum level. The lines are for this coverage, and include the field of the species in the other cells. In three PBEsol tests outside metals, a quarter of the coverage moved a line by 0.14 to 0.37 eV, or 14 to 27% of the species' change to the vacuum level. A line also depends on its structure: bonds 0.02 Å shorter moved one molecule's Hf 4f by 0.22 eV.", "substrate": {"about": "Its own lines are of a hole on one atom near the clean slab's middle, which is only 5 Å under its outermost atoms, moved by their initial-state shifts to the mean of that element's atoms there.", "binding_energy_eV": {"Al 2p3/2": {"r²SCAN": 79.2, "HSE06": 79.16, "PBEsol": 78.93}, "O 1s": {"r²SCAN": 536.03, "HSE06": 535.99, "PBEsol": 536.04}}, "standard_deviation_of_those_atoms'_levels_in_r²SCAN_eV": {"Al": 0.38, "O": 0.44}, "electronic_permittivity_in_the_slab's_middle_in_r²SCAN": 2.8, "change_of_the_vacuum_level_from_the_clean_face's_in_r²SCAN_eV": -0.35}, "lines": [{"line": "Al 2p3/2", "atom": "Al1", "which_is": "Al in Al(NMe2)3, bonded to 3 N, and to O of the surface", "atoms_like_it_with_itself": 1, "bond_lengths_ang": {"N": [1.81, 1.83, 2.01], "surface O": [1.87]}, "height_over_the_clean_face's_outermost_heavy_atom_ang": 1.0, "binding_energy_eV": {"r²SCAN": 78.87, "HSE06": 78.85, "PBEsol": 78.66}, "shifts": [{"from": "the substrate's own line", "eV": {"r²SCAN": -0.33, "HSE06": -0.3, "PBEsol": -0.28}, "initial-state_part_in_r²SCAN_eV": -0.35, "final-state_part_in_r²SCAN_eV": 0.02}, {"from": "free Al(NMe2)3's Al bonded to 3 N", "eV": {"r²SCAN": 0.19, "HSE06": 0.17, "PBEsol": 0.1}, "initial-state_part_in_r²SCAN_eV": 0.87, "final-state_part_in_r²SCAN_eV": -0.68}], "in_r²SCAN": {"bader_charge_without_and_with_the_hole_e": [2.42, 2.73], "species'_gain_of_bader_electrons_with_the_hole": 0.17, "correction_for_the_hole's_images_already_included_eV": 3.19}}, {"line": "N 1s", "atom": "N2", "which_is": "N in Al(NMe2)3, bonded to 2 C and Al, and to Al of the surface", "atoms_like_it_with_itself": 1, "bond_lengths_ang": {"C": [1.49, 1.49], "Al": [2.01], "surface Al": [2.01]}, "height_over_the_clean_face's_outermost_heavy_atom_ang": 0.2, "binding_energy_eV": {"r²SCAN": 403.85, "HSE06": 403.93, "PBEsol": 403.94}, "shifts": [{"from": "free Al(NMe2)3's N bonded to 2 C and Al", "eV": {"r²SCAN": 0.41, "HSE06": 0.48, "PBEsol": 0.35}, "initial-state_part_in_r²SCAN_eV": 1.31, "final-state_part_in_r²SCAN_eV": -0.9}], "in_r²SCAN": {"bader_charge_without_and_with_the_hole_e": [-1.5, -1.32], "species'_gain_of_bader_electrons_with_the_hole": 0.12, "correction_for_the_hole's_images_already_included_eV": 3.11}}, {"line": "C 1s", "atom": "C3", "which_is": "C in Al(NMe2)3, bonded to 3 H and N", "atoms_like_it_with_itself": 6, "bond_lengths_ang": {"H": [1.09, 1.1, 1.1], "N": [1.45]}, "height_over_the_clean_face's_outermost_heavy_atom_ang": 2.3, "binding_energy_eV": {"r²SCAN": 290.69, "HSE06": 290.73, "PBEsol": 290.63}, "shifts": [{"from": "free Al(NMe2)3's C bonded to 3 H and N", "eV": {"r²SCAN": -0.36, "HSE06": -0.33, "PBEsol": -0.41}, "initial-state_part_in_r²SCAN_eV": 0.34, "final-state_part_in_r²SCAN_eV": -0.7}], "in_r²SCAN": {"bader_charge_without_and_with_the_hole_e": [0.47, -0.75], "species'_gain_of_bader_electrons_with_the_hole": 0.07, "range_of_the_like_atoms'_initial-state_shifts_from_this_one_eV": [-0.12, 0.23], "correction_for_the_hole's_images_already_included_eV": 3.31}}, {"line": "N 1s", "atom": "N4", "which_is": "N in Al(NMe2)3, bonded to 2 C and Al", "atoms_like_it_with_itself": 2, "bond_lengths_ang": {"C": [1.44, 1.44], "Al": [1.81]}, "height_over_the_clean_face's_outermost_heavy_atom_ang": 1.8, "binding_energy_eV": {"r²SCAN": 402.7, "HSE06": 402.75, "PBEsol": 402.82}, "shifts": [{"from": "free Al(NMe2)3's N bonded to 2 C and Al", "eV": {"r²SCAN": -0.74, "HSE06": -0.7, "PBEsol": -0.77}, "initial-state_part_in_r²SCAN_eV": -0.11, "final-state_part_in_r²SCAN_eV": -0.63}], "in_r²SCAN": {"bader_charge_without_and_with_the_hole_e": [-1.49, -1.3], "species'_gain_of_bader_electrons_with_the_hole": 0.09, "range_of_the_like_atoms'_initial-state_shifts_from_this_one_eV": [0.0, 0.34], "correction_for_the_hole's_images_already_included_eV": 3.26}}, {"line": "Al 2p3/2", "atom": "Al5", "which_is": "surface Al bonded to 4 O, and to N of the species", "atoms_like_it_with_itself": 1, "bond_lengths_ang": {"O": [1.79, 1.87, 1.9, 2.0], "species N": [2.01]}, "height_over_the_clean_face's_outermost_heavy_atom_ang": -1.7, "binding_energy_eV": {"r²SCAN": 79.43, "HSE06": 79.41, "PBEsol": 79.14}, "shifts": [{"from": "the substrate's own line", "eV": {"r²SCAN": 0.23, "HSE06": 0.25, "PBEsol": 0.21}, "initial-state_part_in_r²SCAN_eV": 0.26, "final-state_part_in_r²SCAN_eV": -0.03}], "in_r²SCAN": {"bader_charge_without_and_with_the_hole_e": [2.5, 2.89], "correction_for_the_hole's_images_already_included_eV": 2.93}}, {"line": "O 1s", "atom": "O6", "which_is": "surface O bonded to H and Al, and to Al of the species", "atoms_like_it_with_itself": 1, "bond_lengths_ang": {"H": [0.96], "Al": [1.83], "species Al": [1.87]}, "height_over_the_clean_face's_outermost_heavy_atom_ang": 0.0, "binding_energy_eV": {"r²SCAN": 538.23, "HSE06": 538.21, "PBEsol": 538.12}, "shifts": [{"from": "the substrate's own line", "eV": {"r²SCAN": 2.2, "HSE06": 2.22, "PBEsol": 2.08}, "initial-state_part_in_r²SCAN_eV": 1.43, "final-state_part_in_r²SCAN_eV": 0.77}], "in_r²SCAN": {"bader_charge_without_and_with_the_hole_e": [-1.51, -0.92], "correction_for_the_hole's_images_already_included_eV": 3.08}}, {"line": "O 1s", "atom": "O7", "which_is": "surface O bonded to H and 2 Al", "atoms_like_it_with_itself": 1, "bond_lengths_ang": {"H": [1.02], "Al": [1.8, 1.81]}, "hydrogen_bonds": ["donated to O, 1.57 Å from the H"], "height_over_the_clean_face's_outermost_heavy_atom_ang": -2.5, "binding_energy_eV": {"r²SCAN": 538.03, "HSE06": 538.03, "PBEsol": 537.93}, "shifts": [{"from": "the substrate's own line", "eV": {"r²SCAN": 2.0, "HSE06": 2.04, "PBEsol": 1.89}, "initial-state_part_in_r²SCAN_eV": 1.5, "final-state_part_in_r²SCAN_eV": 0.5}], "in_r²SCAN": {"bader_charge_without_and_with_the_hole_e": [-1.57, -0.91], "correction_for_the_hole's_images_already_included_eV": 2.84}}, {"line": "O 1s", "atom": "O8", "which_is": "surface O bonded to 3 Al", "atoms_like_it_with_itself": 1, "bond_lengths_ang": {"Al": [1.81, 1.84, 1.91]}, "hydrogen_bonds": ["accepted from O, 1.57 Å from the H"], "height_over_the_clean_face's_outermost_heavy_atom_ang": -2.9, "binding_energy_eV": {"r²SCAN": 536.18, "HSE06": 536.14, "PBEsol": 536.23}, "shifts": [{"from": "the substrate's own line", "eV": {"r²SCAN": 0.14, "HSE06": 0.15, "PBEsol": 0.18}, "initial-state_part_in_r²SCAN_eV": 0.13, "final-state_part_in_r²SCAN_eV": 0.01}], "in_r²SCAN": {"bader_charge_without_and_with_the_hole_e": [-1.63, -0.94], "correction_for_the_hole's_images_already_included_eV": 2.84}}], "agreement_of_the_functionals": {"shifts_whose_sign_they_agree_on": 9, "shifts_whose_sign_they_disagree_on": 0, "their_mean_span": "0.09 eV, or 12% of the shifts' mean size"}, "clean_face's_top_atoms'_binding_energies_in_r²SCAN_eV": ["O bonded to H and 2 Al, 1.3 Å deep: 537.32", "O bonded to H and 2 Al, 2.4 Å deep: 537.54", "Al bonded to 5 O, 1.4 Å deep: 79.40", "Al bonded to 5 O, 3.2 Å deep: 79.84", "O bonded to H and Al, 0.0 Å deep: 536.31", "O bonded to H and Al, 0.5 Å deep: 537.19", "O bonded to H and 3 Al, 2.9 Å deep: 537.35", "Al bonded to 6 O, 2.8 Å deep: 79.67", "O bonded to 3 Al, 2.8 Å deep: 535.97", "O bonded to 3 Al, 2.8 Å deep: 536.76", "Al bonded to 4 O, 3.0 Å deep: 79.31", "O bonded to 2 Al, 2.5 Å deep: 535.84"], "structure": {"about": "In Å, with z along the outward normal. The atoms with lines are numbered, and the rest of the species and the slab's nearest atoms follow.", "cell_ang": [[10.363, 0.0, 0.0], [-0.074, 10.699, 0.0], [0.0, 0.0, 26.0]], "atoms": ["Al1 0.00 0.00 0.00", "N2 -1.49 1.11 -0.77", "C3 -0.21 -2.59 1.26", "N4 1.26 1.08 0.74", "Al5 -1.14 1.51 -2.72", "O6 1.10 -1.12 -1.02", "O7 4.25 -0.36 -3.52", "O8 1.85 -1.18 -3.93", "C -1.72 -0.98 2.10", "N -0.81 -1.30 1.01", "H -1.24 -1.14 3.07", "H -2.03 0.07 2.07", "H -2.63 -1.60 2.08", "H 0.51 -2.85 0.49", "H -0.97 -3.39 1.30", "H 0.32 -2.62 2.23", "C -2.82 0.48 -0.63", "C -1.53 2.38 0.01", "H -3.60 1.13 -1.05", "H -3.07 0.30 0.42", "H -2.87 -0.47 -1.17", "H -1.85 2.19 1.04", "H -0.55 2.84 0.04", "H -2.24 3.08 -0.44", "C 2.21 1.88 0.02", "C 1.15 1.50 2.12", "H 2.29 1.57 -1.03", "H 3.22 1.82 0.48", "H 1.94 2.96 0.01", "H 0.45 0.86 2.67", "H 0.79 2.54 2.21", "H 2.12 1.45 2.64", "H 2.00 -0.83 -0.92", "H 3.29 -0.72 -3.52", "O -0.09 0.10 -2.99", "Al 3.94 1.33 -4.02", "Al 2.07 -2.84 -4.61", "Al 5.21 -1.53 -4.53", "Al 0.46 -1.56 -2.68", "Al 0.95 0.33 -4.50", "O 0.24 2.72 -2.36", "O -2.69 0.62 -3.39", "O -2.20 3.07 -3.38", "H -0.01 3.57 -1.94", "H -1.40 -2.26 -1.07", "O 0.76 -3.25 -3.34", "O -0.02 1.91 -4.84", "H 0.19 5.58 -0.61", "H 2.55 4.17 -2.22", "O 2.24 1.43 -3.75", "O -1.04 -2.49 -1.95", "O 3.98 -2.62 -5.00", "Al -3.51 2.07 -3.99", "O 6.19 -0.49 -5.52", "O 1.05 -2.77 -6.10", "H 4.73 3.74 -1.03"]}, "run_times": ["the ground state of a slab in VASP, in PBEsol and then r²SCAN and then HSE06, with its answer to a field (139 atoms): 970 s on 16 vCPUs (Intel Xeon).", "a core hole of a slab in VASP, in PBEsol and then r²SCAN and then HSE06, 8 runs (139 atoms): 508 to 1,052 s each on 16 vCPUs (AMD EPYC, Intel Xeon)."]}